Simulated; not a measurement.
{"formula": "TiV4", "space_group": "P4_2/mnm", "property": "Bader charges", "method": {"name": "r²SCAN, with Bader's analysis of the density", "program": "our DFT code", "known_error": "In our tests on over 100 crystals, our DFT code's and VASP's mean charges of an element differed by 0.01 e in the median, and by about 0.3 e at most, in perchlorates, where our DFT code's match a calculation with all the electrons."}, "notes": ["Sites are numbered by element in the order of the structure's list, and are given only where an element's atoms differ by 0.05 e or more.", "A Bader charge is not an oxidation state: in a salt it's usually smaller, and in an alloy it also counts how the atoms share the space.", "Our own script averages the atoms' charges, and gives any maximum of the density on a bond between two like atoms of a non-metal or metalloid to those atoms.", "Electrons between the atoms, as in an electride, count as an atom's unless the density has a maximum there.", "The remaining notes are on the crystal's structure and ground state.", "r²SCAN can give a metal moments that are too large, or that the real one lacks, and can choose the wrong order."], "structure": {"cell": {"a": 9.477, "c": 4.762}, "sites": [["Ti", "2a", 0, 0, 0], ["Ti", "4f", 0.3903, 0.3903, 0], ["V", "8i", 0.0681, 0.7333, 0], ["V", "8i", 0.1248, 0.4675, 0], ["V", "8j", 0.1846, 0.1846, 0.25]], "relaxed_in": "r²SCAN", "starting_structure": "a calculated one from the Open Quantum Materials Database"}, "values": {"mean_charges_e": {"Ti": 0.73, "V": -0.18}, "charges_of_unlike_sites_e": {"Ti1": 0.41, "Ti2": 0.89, "V1": -0.45, "V2": 0.02, "V3": -0.12}, "mean_basin_volumes_Å3": {"Ti": 12.4, "V": 14.7}}, "ground_state": {"method": "r²SCAN", "program": "our DFT code", "energy_above_hull_meV_per_atom": 96, "magnetic_order": "antiferromagnetic"}, "run_times": {"this_property": ["Our DFT code, r²SCAN single point with Bader charges (30 atoms, 216 k-points, spin-polarised): 6.1 min on 16 vCPUs (Intel Xeon)."]}}